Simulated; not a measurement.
{"formula": "Li3Pm2DyS6", "space_group": "C2/m", "property": "band gap", "method": {"name": "HSE06, without phonons or spin–orbit coupling", "program": "our DFT code", "known_error": "In our tests on six semiconductors with 4f electrons in the core, HSE06's gap was narrower than the measured one, mostly an edge of absorption, by 0.35 eV on average and by up to 0.6."}, "notes": ["Real 4f levels can lie within the gap, and absorb light below it.", "Coordinates of k are in the reciprocal axes of the conventional cell.", "The remaining notes are on the crystal's structure and ground state.", "Pm and Dy are calculated as trivalent, with their 4f electrons held in the core, so those moments and levels are left out. Their PAW files are pslibrary's, regenerated with an added f projector that was set by agreement with VASP."], "values": {"band_gap_eV": 2.72, "gap_type": "indirect", "valence_top_at": "Γ", "conduction_bottom_at": "zone-boundary point k = (0, 1, 0)", "least_direct_gap_eV": 3.19, "least_direct_gap_at": "zone-boundary point k = (0.5, 0.5, −0.5)"}, "structure": {"cell": {"a": 6.903, "b": 11.97, "c": 6.608, "beta": 110.23}, "sites": [["Li", "2a", 0, 0, 0], ["Li", "4g", 0, 0.3397, 0], ["Pm", "4h", 0, 0.1672, 0.5], ["Dy", "2d", 0, 0.5, 0.5], ["S", "4i", 0.2574, 0, 0.7519], ["S", "8j", 0.2467, 0.3373, 0.7532]], "relaxed_in": "r²SCAN", "starting_structure": "a calculated one from the Alexandria database"}, "ground_state": {"method": "r²SCAN", "program": "our DFT code", "energy_above_hull_meV_per_atom": 5, "band_gap_eV": 2.2, "magnetic_order_without_4f_moments": "none"}, "run_times": {"this_property": ["Our DFT code, HSE06 single point with band energies (12 atoms, 36 k-points, bands at 3 k-points): 2.0 min on 16 vCPUs (Intel Xeon)."]}}